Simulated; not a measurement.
{"formula": "Sb2Te", "space_group": "Cmcm", "property": "relaxed structure and formation energy", "method": {"name": "r²SCAN+rVV10", "program": "dft", "known_error": "On compounds with a large volume per atom in our tests, it missed measured formation enthalpies by 0.06 eV per atom and volumes by 1.7% on average. Its competing phases and elements may have used any of our builds. Put on one zero, their energies agreed within 0.13 meV per atom in nine of ten, but about one magnetic run in fifty ended in another state."}, "notes": ["A learned potential took the relaxation's first steps, and DFT finished it. No distortion of lower symmetry was looked for, except any that an order of spins or orbitals brings, so the crystal may be unstable against one.", "The values with spin–orbit coupling rest on a further run, with no atom moved. All the others leave it out.", "The hull is built from a list of measured and predicted phases of these elements, in the same method. Most of those were relaxed by a learned potential and then loosely by DFT, which in a few left the potential's cell as it was.", "The states at the Fermi level are averaged over about 0.1 eV.", "A label such as Sb1 counts that element's sites, in the structure's order.", "The formation energy is relative to rhombohedral Sb and trigonal Te."], "values": {"formation_energy_eV_per_atom": 0.012, "energy_above_hull_meV_per_atom": 84, "cohesive_energy_eV_per_atom": 2.69, "band_gap_eV": 0.0, "states_at_fermi_level_per_eV_per_atom": 0.48, "unenhanced_sommerfeld_coefficient_mJ_per_K2_per_mol_of_atoms": 1.13, "density_g_per_cm3": 6.79, "volume_Å3_per_atom": 30.27, "magnetic_order": "none", "formation_energy_with_spin_orbit_eV_per_atom": 0.015, "band_gap_with_spin_orbit_eV": 0.0, "states_at_fermi_level_with_spin_orbit_per_eV_per_atom": 0.48, "dimensions_of_bonding": 3, "is_polar": false, "nearest_neighbours_Å": {"Sb–Sb": 3.0, "Sb–Te": 3.08}, "neighbours": {"Sb1": "4 Sb (2 at 3.00 and 2 at 3.09 Å) and 2 Te at 3.20 Å", "Sb2": "2 Sb at 3.00 Å and 4 Te (2 at 3.08 and 2 at 3.20 Å) [SbTe₄, with angles of 87, 89 and 179°]", "Te": "6 Sb (2 at 3.08 and 4 at 3.20 Å) [TeSb₆ octahedron, angles 87 to 93°]"}, "lowest_mixture_of_other_formulas": [{"formula": "Sb8Te9", "space_group": "R-3m", "share_of_atoms": 0.63, "formation_energy_eV_per_atom": -0.115}, {"formula": "Sb", "share_of_atoms": 0.37}], "energy_above_that_mixture_meV_per_atom": 84}, "structure": {"cell": {"a": 4.396, "b": 13.398, "c": 6.166}, "sites": [["Sb", "4c", 0, 0.0095, 0.25], ["Sb", "4c", 0, 0.6616, 0.25], ["Te", "4c", 0, 0.3356, 0.25]], "relaxed_in": "r²SCAN+rVV10", "before_relaxation": {"source": "a calculated one from the Alexandria database", "space_group": "Cmcm", "cell": {"a": 4.457, "b": 13.401, "c": 6.251}, "sites": [["Sb", "4c", 0, 0.0093, 0.25], ["Sb", "4c", 0, 0.6627, 0.25], ["Te", "4c", 0, 0.3369, 0.25]]}}, "notes_on_the_results": {"notes": ["Through its 2 Te, Sb1 shares an edge with 1 Sb, and corners with 8 Sb (Sb–Te–Sb 87 to 180°). Through its 4 Te, Sb2 shares edges with 5 Sb, and corners with 10 Sb (Sb–Te–Sb 87 to 180°).", "Another structure of this formula, one from the Materials Project in space group P-3m1, whose strongest bonds, judged by their lengths, form layers, lies 80 meV per atom below the crystal. That structure has a formation energy of −0.068 eV per atom and 31.7 Å³ per atom, and is listed with 9 atoms in its primitive cell. On its own mesh of k-points, that structure's gap is 0.2 eV in r²SCAN+rVV10 (a full calculation, which looks between those k-points, may find it up to 1 eV narrower, or closed). The Materials Project or the COD lists a sample in that space group.", "No moments survive from a start with parallel spins."]}, "run_times": {"relaxation_and_ground_state": ["The learned potential PET-MAD, first guess at the structure, which DFT may not use (6 atoms): 12 s on 4 vCPUs (AMD EPYC).", "r²SCAN+rVV10 single point, 4 runs (6 atoms): from 8 s (200 k-points, light settings) to 14 s (480 k-points) on 4 vCPUs (AMD EPYC), summing to 43 s.", "r²SCAN+rVV10 relaxation (6 atoms, 192 k-points, 13 steps): 15 s on 16 vCPUs (AMD EPYC).", "r²SCAN+rVV10 single point with band energies (6 atoms, 270 k-points, bands at 204 k-points): 10 s on 16 vCPUs (AMD EPYC).", "r²SCAN+rVV10 single point with density of states (6 atoms, 135 k-points, 1,080-point k-mesh for the density of states): 8 s on 16 vCPUs (AMD EPYC).", "r²SCAN+rVV10+SOC single point with density of states (6 atoms, 135 k-points, 1,080-point k-mesh for the density of states): 21 s on 16 vCPUs (AMD EPYC).", "Together these used 18 vCPU-minutes."]}}